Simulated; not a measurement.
{"formula": "Na2IrH7", "space_group": "C2/c", "property": "one free layer's structure and bands, and the energy to peel it off the crystal", "method": {"name": "r²SCAN+rVV10, with HSE06 for the gap that is marked so", "program": "dft", "known_error": "In our tests its exfoliation energies lay within the wide scatter of measurements for three crystals and 35% under the one measurement for a fourth, the gaps of 11 monolayers were on average a fifth narrower than tunnelling spectra give on a substrate (which itself narrows them), and the ionisation energies of three dichalcogenides were within 0.15 eV of the usual values on a substrate, so that with the narrow gaps their affinities came out 0.4 to 0.6 eV too large, while wide-gap BN's ionisation energy was 1.5 eV too small. Those tests were all without HSE06."}, "notes": ["The layer's other figures leave out spin–orbit coupling.", "The shortest contact between the crystal's layers is H–H.", "The layer was relaxed with about 14 Å of vacuum between its images, keeping its symmetry, and wasn't tested for distortions or unstable vibrations. Its cell is converged to about 0.3% by its stress, with any steps made between relaxations in fixed cells.", "The space group and the ground state are the bulk crystal's, as are the sizes of the errors in the later notes, though their warnings about the method hold for the layer too.", "The remaining notes are on the crystal's structure and ground state.", "The gap in r²SCAN+rVV10 is typically 20 to 30% too narrow, by our tests.", "With spin–orbit coupling a gap in r²SCAN+rVV10 is usually too narrow, so it needn't be nearer the real one than the gap without."], "caution": "Some of these results are doubtful; see the notes after them.", "structure": {"free_layer": {"layer_group_in_its_standard_setting": "p2/b11", "cell": {"a": 5.067, "b": 9.156, "gamma": 90.0}, "columns": ["element", "x", "y", "height_Å"], "atoms": [["Na", 0.2634, 0.0677, -0.957], ["Na", 0.7366, 0.5677, -0.957], ["Na", 0.2634, 0.4323, 0.957], ["Na", 0.7366, 0.9323, 0.957], ["Ir", 0.2499, 0.75, 0.0], ["Ir", 0.7501, 0.25, 0.0], ["H", 0.1393, 0.8209, -1.383], ["H", 0.8607, 0.3209, -1.383], ["H", 0.4966, 0.3041, -0.886], ["H", 0.5034, 0.8041, -0.886], ["H", 0.2478, 0.5928, -0.842], ["H", 0.7522, 0.0928, -0.842], ["H", 0.0658, 0.25, 0.0], ["H", 0.9342, 0.75, 0.0], ["H", 0.2478, 0.9072, 0.842], ["H", 0.7522, 0.4072, 0.842], ["H", 0.4966, 0.1959, 0.886], ["H", 0.5034, 0.6959, 0.886], ["H", 0.1393, 0.6791, 1.383], ["H", 0.8607, 0.1791, 1.383]], "relaxed_in": "r²SCAN+rVV10"}, "bulk_crystal": {"cell": {"a": 11.746, "b": 4.89, "c": 9.252, "beta": 126.56}, "sites": [["Na", "8f", 0.114, 0.2383, 0.0261], ["Ir", "4e", 0, 0.2522, 0.25], ["H", "4e", 0, 0.5783, 0.25], ["H", "8f", 0.0807, 0.2543, 0.471], ["H", "8f", 0.0981, 0.009, 0.7739], ["H", "8f", 0.1484, 0.3734, 0.2997]], "relaxed_in": "r²SCAN+rVV10", "starting_structure": "a calculated one from the Alexandria database"}}, "values": {"exfoliation_energy_meV_per_Å2": 9.5, "exfoliation_energy_meV_per_atom": 22, "exfoliation_energy_without_relaxing_the_layer_meV_per_Å2": 11.5, "exfoliation_energy_from_a_better_stacking_meV_per_Å2": 31.7, "layer_band_gap_eV": 5.13, "layer_gap_is_direct": true, "layer_valence_top_at": "Γ", "layer_conduction_bottom_at": "Γ", "layer_band_gap_hse06_eV": 5.35, "layer_band_gap_with_spin_orbit_eV": 4.95, "layer_ionisation_energy_eV": 5.71, "layer_electron_affinity_eV": 0.58, "layer_magnetic_order": "none", "layer_thickness_between_outermost_nuclei_Å": 2.77, "layer_strain_when_freed_percent": {"least": -1.0, "greatest": 3.6}, "layer_spacing_in_the_crystal_Å": 4.72, "shortest_contact_between_layers_Å": 2.64}, "ground_state": {"method": "r²SCAN+rVV10", "program": "dft", "energy_above_hull_meV_per_atom": 57, "magnetic_order": "none"}, "notes_on_the_results": {"notes": ["By an estimate from runs of rigid layers, whose atoms were then relaxed, the crystal would gain 22.2 meV/Å² by sliding its layers to another stacking.", "Where the edges lie is less sure than the gap, since other valleys may come close.", "In HSE06, by the DFT code, at the same positions and without spin–orbit coupling, the layer's gap is 5.35 eV, direct or nearly so. The crystal's gap in HSE06 is 4.68 eV.", "In the DFT code's r²SCAN+rVV10, the layer's gap is 4.95 eV with spin–orbit coupling and 5.11 eV without.", "The lowest empty level lies so near the vacuum's that it may be a diffuse state, which spreads out from the layer's faces. Its depth, and so the gap and the affinity, can depend much on the functional.", "The remaining notes are on the crystal's structure and ground state.", "The crystal lies 57 meV per atom above another structure of this formula, one from our own calculations in space group Cmcm."]}, "run_times": {"this_property": ["r²SCAN+rVV10 single point, 92 runs (20 atoms, 90 k-points): 3 to 12 s each on 16 vCPUs, summing to 11 min.", "r²SCAN+rVV10 single point, 8 runs (20 atoms): from 6 s (90 k-points) to 9 s (15 k-points, cell with vacuum) on 4 vCPUs (AMD EPYC), summing to 59 s.", "r²SCAN+rVV10 relaxation in a fixed cell, 6 runs (20 atoms): from 7 s (15 k-points, cell with vacuum, 5 steps) to 13 s (15 k-points, cell with vacuum, 6 steps) on 16 vCPUs, summing to 61 s.", "r²SCAN+rVV10 single point with band energies, 4 runs (20 atoms, cell with vacuum): from 8 s (15 k-points, bands at 25 k-points) to 22 s (15 k-points, bands at 41 k-points) on 16 vCPUs (Intel Xeon), summing to 52 s.", "HSE06 single point with band energies (20 atoms, 8 k-points, bands at 3 k-points, cell with vacuum): 19 s on 32 vCPUs (Intel Xeon).", "HSE06 single point (20 atoms, 24 k-points): 19 s on 16 vCPUs (Intel Xeon).", "r²SCAN+rVV10+SOC single point with band energies, 2 runs (20 atoms, 8 k-points, cell with vacuum): 15 s (with a search for the band edges over many further k-points) and 19 s (bands at 11 k-points) on 16 vCPUs (Intel Xeon).", "Together these used 4.0 vCPU-hours."]}}